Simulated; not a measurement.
{"formula": "ZrS2", "space_group": "P6_3mc", "property": "electronic permittivity and Born charges", "method": {"name": "HSE06 perturbation theory, with the ions held, on the structure from r²SCAN+rVV10", "program": "dft", "known_error": "In our tests of HSE06 on 19 crystals without moments, the electronic permittivity was typically 2% from the measured one, and at worst 35% too low."}, "notes": ["The indices and the reflectance, at normal incidence, hold well below the gap and above the vibrations, and the polarisability is by Clausius and Mossotti's relation. A single permittivity is a mean over directions, and the single index and the reflectance follow from the mean electronic permittivity. The principal indices are listed lowest first, and the birefringence is their spread.", "Tensors have x along a and y in the plane of a and b, and a Born tensor is that of the atom at its site's listed position, with a row for each direction of the field. An element's sites are numbered in the structure's order.", "The structure's stability wasn't tested in HSE06.", "The remaining notes are on the crystal's structure and ground state.", "The gap in r²SCAN+rVV10 is typically 20 to 30% too narrow, by our tests."], "caution": "Some of these results are doubtful; see the notes after them.", "values": {"electronic_permittivity": 7.17, "refractive_index": 2.68, "principal_refractive_indices": [2.127, 2.915, 2.915], "birefringence": 0.788, "reflectance_below_the_gap": 0.208, "electronic_polarisability_Å3_per_formula_unit": 11.1, "electronic_permittivity_tensor": [[8.5, 0, 0], [0, 8.5, 0], [0, 0, 4.52]], "born_charges_e": [{"site": "Zr", "mean": 5.06, "tensor": [[6.62, 0, 0], [0, 6.62, 0], [0, 0, 1.94]]}, {"site": "S1", "mean": -2.54, "tensor": [[-3.31, 0, 0], [0, -3.31, 0], [0, 0, -1.0]]}, {"site": "S2", "mean": -2.52, "tensor": [[-3.31, 0, 0], [0, -3.31, 0], [0, 0, -0.94]]}]}, "measured": ["Measured on ZrS2 (P-3m1): electronic permittivity 9.23 (in the basal plane, infrared reflectivity).", "Measured on ZrS2 (P-3m1): refractive index 3.14 (at 589 nm, middle principal value).", "Measured on ZrS2 (P-3m1): refractive index 3.14 (in the basal plane)."], "structure": {"cell": {"a": 3.677, "c": 11.854}, "sites": [["Zr", "2b", "1/3", "2/3", 0], ["S", "2a", 0, 0, 0.1216], ["S", "2b", "1/3", "2/3", 0.3785]], "relaxed_in": "r²SCAN+rVV10", "starting_structure": "a calculated one from the Open Quantum Materials Database"}, "ground_state": {"method": "r²SCAN+rVV10", "program": "dft", "energy_above_hull_meV_per_atom": 0, "magnetic_order": "none"}, "notes_on_the_results": {"notes": ["Those differ slightly, which adds to the error of any difference between the runs, and can by itself fail a check.", "The field's first k-mesh was too coarse, so HSE06's response is from a finer one.", "Where the gap without exact exchange is narrow or closed, as it is here, HSE06's electronic permittivity can be far off.", "The remaining notes are on the crystal's structure and ground state.", "The crystal's relaxation began in space group Cmc2_1 with 6 atoms in the primitive cell, and ended within 0.03 Å of the higher symmetry of space group P6_3mc."]}, "run_times": {"this_property": ["HSE06 single point (6 atoms, 32 k-points): 11 s on 16 vCPUs (Intel Xeon).", "HSE06 DFPT permittivity and Born charges with their ground state (6 atoms, 32 k-points): 4.4 min on 16 vCPUs (AMD EPYC).", "r²SCAN DFPT permittivity and Born charges with their ground state (6 atoms, 32 k-points): 27 s on 4 vCPUs (AMD EPYC).", "r²SCAN DFPT permittivity and Born charges with their ground state (6 atoms, 128 k-points, 500-point k-mesh for the density and further k-points of its own for the field's response): 36 s on 16 vCPUs (Intel Xeon).", "HSE06 DFPT permittivity and Born charges with their ground state (6 atoms, 128 k-points, further k-points of its own for the field's response): 63 s on 32 vCPUs (AMD EPYC).", "Together these used 2.0 vCPU-hours."]}}